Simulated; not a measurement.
{"formula": "Zr2(PO4)2(SO4)", "space_group": "Cc", "property": "Bader charges", "method": {"name": "r²SCAN, with Bader's analysis of the density", "program": "our DFT code", "known_error": "In our tests on over 100 crystals, our DFT code's and VASP's mean charges of an element differed by 0.01 e in the median, and by about 0.3 e at most, in perchlorates, where our DFT code's match a calculation with all the electrons."}, "notes": ["Sites are numbered by element in the order of the structure's list, and are given only where an element's atoms differ by 0.05 e or more.", "A Bader charge is not an oxidation state: in a salt it's usually smaller, and in an alloy it also counts how the atoms share the space.", "Our own script averages the atoms' charges, and gives any maximum of the density on a bond between two like atoms of a non-metal or metalloid to those atoms.", "The remaining notes are on the crystal's structure and ground state.", "The gap in r²SCAN is typically 20 to 30% too narrow, by our tests."], "values": {"mean_charges_e": {"Zr": 2.83, "P": 3.92, "S": 4.18, "O": -1.47}, "charges_of_unlike_sites_e": {"O1": -1.48, "O2": -1.49, "O3": -1.43, "O4": -1.51, "O5": -1.51, "O6": -1.5, "O7": -1.5, "O8": -1.49, "O9": -1.5, "O10": -1.41, "O11": -1.42, "O12": -1.43}, "mean_basin_volumes_Å3": {"Zr": 10.1, "P": 2.8, "S": 3.4, "O": 17.1}}, "structure": {"cell": {"a": 15.466, "b": 8.898, "c": 9.216, "beta": 124.3}, "sites": [["Zr", "4a", 0, 0.2393, 0], ["Zr", "4a", 0.2169, 0.2518, 0.6483], ["P", "4a", 0.1085, 0.033, 0.8243], ["P", "4a", 0.2477, 0.3913, 0.3254], ["S", "4a", 0.4648, 0.1057, 0.8234], ["O", "4a", 0.0387, 0.1336, 0.853], ["O", "4a", 0.0355, 0.0635, 0.1614], ["O", "4a", 0.0579, 0.3274, 0.4793], ["O", "4a", 0.1487, 0.3231, 0.1654], ["O", "4a", 0.1763, 0.0676, 0.4838], ["O", "4a", 0.1766, 0.1316, 0.7917], ["O", "4a", 0.248, 0.3662, 0.4901], ["O", "4a", 0.2494, 0.4394, 0.7962], ["O", "4a", 0.3449, 0.3175, 0.3511], ["O", "4a", 0.3729, 0.1762, 0.8057], ["O", "4a", 0.4616, 0.0566, 0.348], ["O", "4a", 0.4633, 0.1311, 0.6653]], "relaxed_in": "r²SCAN", "starting_structure": "a calculated one from the Materials Project"}, "ground_state": {"method": "r²SCAN", "program": "our DFT code", "energy_above_hull_meV_per_atom": 0, "magnetic_order": "none"}, "notes_on_the_results": {"notes": ["The basins leave out 11% of the cell, where the density is under 0.001 electrons per bohr³."]}, "run_times": {"this_property": ["Our DFT code, r²SCAN single point with Bader charges (34 atoms, 72 k-points): 32 s on 16 vCPUs (AMD EPYC)."]}}